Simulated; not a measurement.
{"material": "ScPt₃ on AlN(0001)", "family": "contacts to nitride semiconductors", "design": {"semiconductor": "AlN", "face": "(0001)", "contact": "ScPt3"}, "name": "ScPt₃ on AlN(0001)", "semiconductor": "AlN", "semiconductor_face": "(0001)", "contact": "ScPt3", "contact_structure": "relaxed from COD 1523300", "contact_space_group": "Pm-3m", "spin": "none, so any magnetic order is left out", "terminating_element": null, "segregated_element": null, "method": "Periodic cells of alternating semiconductor and contact, each with two interfaces and its own orientation of the contact, which takes the strain. The learned potential PET-MAD chose each cell's endings and arrangement. Our DFT code then relaxed all but the semiconductor's middle in r²SCAN (PAW, 480 eV). A barrier joins r²SCAN's Fermi level to the bulk's HSE06 band edges through the electrostatic potential in that middle, with spin–orbit coupling in the valence edge. It is the named face's, and the interface energy is the mean of that face's and the opposite one's. The interface energy is against the bulk semiconductor and the strained contact, whose strain energy is the learned potential's, at the chemical potentials given, which are in the middle of any range that is left free, and against the pure element for any added atoms. That with no reservoir has each cell at the potentials that favour it least, of those that the two crystals allow. A relaxation has settled once its forces are under 0.12 eV/Å and the next step promises under 0.03 eV, or once they are under 0.35 eV/Å and two steps have gained under 0.03 eV.", "check_against_measurements": {"summary": "This method failed its comparison with measurements on such contacts. Against published electron barriers of 13 contacts on GaN and AlN, it was 1.16 eV off (root mean square), though studies of n-type and p-type layers differ by more than that among themselves. Within one study, the difference between two contacts was 1.00 eV off, which is worse than the 0.42 eV of predicting none. AlGaN₂, BN, most compounds and interface energies are unchecked. That comparison came before the search was made to favour stoichiometric faces, and a rerun of most of its cases was still worse than predicting none. The calculated gaps of GaN and AlN are 3.15 and 5.61 eV, against a measured 3.43 (Liu et al., MRS Proceedings) and 6.02 (Physical Review B 82, 075208, 2010). So these values are this method's, and aren't known to be a real contact's.", "properties": {}}, "notes": ["on this polar face the barrier is rough, as the potential's slope in the semiconductor's middle is followed in a straight line to the face", "every interface is clean and at 0 K; the search lets the outer 3 to 4 Å of each crystal mix, which for a reactive metal can take up most or all of the contact, as that may be only 11 Å thick", "the search is short and can miss the lowest arrangement, and the barriers have no image lowering or band bending", "the k-mesh is shifted to leave out the zone's centre, so states at a band's very edge aren't sampled; a negative barrier means that the Fermi level lies in the band, and its size is rough", "VASP supplied the band edges' small steps from the k-mesh to the true extrema, and the spin–orbit shift", "in choosing the cells, any more or less N than a stoichiometric face has was priced at whichever end of the semiconductor's range of chemical potentials favours it least", "the search could add or remove outer atoms, so the element that meets the contact needn't be the one that usually ends this face"], "electron_barrier_eV": 3.06, "hole_barrier_eV": 2.55, "hse06_band_gap_eV": 5.61, "interface_energy_J_per_m2": 1.97, "interface_energy_with_no_reservoir_J_per_m2": 2.36, "values_are": "means over the cells", "cells_without_a_result": 0, "barrier_standard_error_eV": 0.19, "barrier_standard_error_is": "from the 0.27 eV by which such a contact's cells usually scatter", "chemical_potentials_against_the_elements_eV": {"Al": -1.63, "N": -1.63, "Sc": -2.26, "Pt": -0.75}, "cells": [{"contact_face": "(100)", "contact_strains_percent": [-0.6, -4.4], "area_angstrom2": 75.2, "formula": "Al81N81Pt58Sc20", "electron_barrier_eV": 3.07, "hole_barrier_eV": 2.54, "interface_energy_J_per_m2": 1.89, "rough_electron_barrier_at_the_opposite_face_eV": 3.43, "k_mesh": [6, 2, 1], "largest_force_eV_per_angstrom": 0.085, "relaxation_settled": true, "thickest_mixed_layer_angstrom": 0.0, "contact_atoms": 78, "contact_atoms_over_3.6_angstrom_from_the_semiconductors": 60, "structure_from_the_learned_potential": {"lattice_angstrom": [[0.0, 5.38, 0.0], [-13.977, -2.69, 0.0], [-5.537, -0.891, 39.125]], "species": ["Pt", "Pt", "Pt", "Pt", "Pt", "Pt", "Pt", "Pt", "Pt", "Pt", "Sc", "Sc", "Pt", "Pt", "Pt", "Sc", "Sc", "Sc", "N", "N", "N", "N", "N", "N", "N", "N", "N", "Al", "Al", "Al", "Al", "Al", "Al", "Al", "Al", "Al", "N", "N", "N", "N", "N", "N", "N", "N", "N", "Al", "Al", "Al", "Al", "Al", "Al", "Al", "Al", "Al", "N", "N", "N", "N", "N", "N", "N", "N", "N", "Al", "Al", "Al", "Al", "Al", "Al", "Al", "Al", "Al", "N", "N", "N", "N", "N", "N", "N", "N", "N", "Al", "Al", "Al", "Al", "Al", "Al", "Al", "Al", "Al", "N", "N", "N", "N", "N", "N", "N", "N", "N", "Al", "Al", "Al", "Al", "Al", "Al", "Al", "Al", "Al", "N", "N", "N", "N", "N", "N", "N", "N", "N", "Al", "Al", "Al", "Al", "Al", "Al", "Al", "Al", "Al", "N", "N", "N", "N", "N", "N", "N", "N", "N", "Al", "Al", "Al", "Al", "Al", "Al", "Al", "Al", "Al", "N", "N", "N", "N", "N", "N", "N", "N", "N", "Al", "Al", "Al", "Al", "Al", "Al", "Al", "Al", "Al", "N", "N", "N", "N", "N", "N", "N", "N", "N", "Al", "Al", "Al", "Al", "Al", "Al", "Al", "Al", "Al", "Pt", "Pt", "Pt", "Pt", "Pt", "Pt", "Pt", "Pt", "Pt", "Pt", "Pt", "Sc", "Pt", "Sc", "Pt", "Pt", "Pt", "Sc", "Sc", "Sc", "Pt", "Pt", "Pt", "Pt", "Pt", "Pt", "Pt", "Pt", "Pt", "Pt", "Sc", "Sc", "Sc", "Sc", "Sc", "Pt", "Pt", "Pt", "Pt", "Pt", "Pt", "Pt", "Pt", "Pt", "Pt", "Pt", "Pt", "Pt", "Pt", "Pt", "Sc", "Sc", "Sc", "Sc", "Sc", "Pt", "Pt", "Pt", "Pt", "Pt"], "cartesian_positions_angstrom": [[-13.207, -1.233, -14.424], [-13.201, 1.457, -14.424], [-7.61, -1.234, -14.28], [-4.822, 4.145, -14.282], [-7.608, 1.489, -14.272], [-4.826, 1.489, -14.273], [-2.033, 4.15, -14.285], [-10.4, -1.231, -14.283], [-2.034, 1.458, -14.278], [-10.4, 1.458, -14.277], [-3.384, 0.11, -12.334], [-9.047, 0.109, -12.335], [-6.22, 0.145, -12.301], [-0.463, 0.1, -12.324], [-11.979, 0.102, -12.322], [-11.602, 2.808, -12.257], [-0.832, 2.808, -12.26], [-6.213, 2.871, -11.986], [-7.681, 2.674, -10.309], [-4.744, 2.674, -10.311], [-10.869, 2.691, -10.285], [-1.556, 2.691, -10.284], [-9.282, 0.006, -10.259], [-3.143, 0.006, -10.259], [-13.966, -2.692, -10.23], [-12.433, -0.002, -10.225], [-6.212, -0.028, -10.17], [-3.148, 1.822, -9.716], [-9.277, 1.822, -9.715], [-10.847, -0.885, -9.696], [-1.577, 4.496, -9.698], [-4.66, 4.445, -9.657], [-7.764, -0.934, -9.657], [-12.412, 1.78, -9.642], [-0.013, 1.78, -9.643], [-6.212, 1.739, -9.554], [-3.116, 1.801, -7.795], [-9.308, 1.801, -7.794], [-10.867, -0.892, -7.781], [-1.556, 4.488, -7.782], [-4.66, 4.47, -7.754], [-7.764, -0.91, -7.754], [-12.425, 1.794, -7.759], [-13.976, -0.896, -7.76], [-6.212, 1.774, -7.696], [-3.108, 0.007, -7.19], [-9.316, 0.008, -7.19], [-10.861, 2.695, -7.188], [-1.564, 2.695, -7.189], [-12.417, -0.004, -7.17], [-0.007, -0.003, -7.169], [-4.651, 2.685, -7.153], [-7.773, 2.685, -7.153], [-6.212, -0.027, -7.143], [-12.423, -0.0, -5.275], [-9.32, 0.001, -5.282], [-10.87, 2.69, -5.283], [-6.212, -0.01, -5.257], [-7.769, 2.687, -5.263], [-3.104, 0.002, -5.282], [-4.655, 2.687, -5.263], [-0.002, -0.001, -5.275], [-1.554, 2.69, -5.284], [-0.001, 1.794, -4.682], [-10.87, -0.898, -4.683], [-12.423, 1.794, -4.682], [-7.77, -0.899, -4.676], [-9.322, 1.791, -4.678], [-4.654, 4.481, -4.676], [-6.212, 1.79, -4.677], [-1.555, 4.482, -4.683], [-3.102, 1.791, -4.678], [0.0, 1.793, -2.781], [-10.871, -0.897, -2.781], [-12.424, 1.793, -2.781], [-7.765, -0.897, -2.781], [-9.318, 1.793, -2.781], [-4.659, 4.483, -2.781], [-6.212, 1.793, -2.781], [-1.553, 4.483, -2.781], [-3.106, 1.793, -2.781], [-12.424, 0.0, -2.193], [-9.318, 0.0, -2.193], [-10.871, 2.69, -2.193], [-6.212, 0.0, -2.193], [-7.765, 2.69, -2.193], [-3.106, 0.0, -2.193], [-4.659, 2.69, -2.193], [0.0, 0.0, -2.193], [-1.553, 2.69, -2.193], [-12.424, 0.0, -0.294], [-9.318, 0.0, -0.294], [-10.871, 2.69, -0.294], [-6.212, 0.0, -0.294], [-7.765, 2.69, -0.294], [-3.106, 0.0, -0.294], [-4.659, 2.69, -0.294], [0.0, 0.0, -0.294], [-1.553, 2.69, -0.294], [0.0, 1.793, 0.294], [-10.871, -0.897, 0.294], [-12.424, 1.793, 0.294], [-7.765, -0.897, 0.294], [-9.318, 1.793, 0.294], [-4.659, 4.483, 0.294], [-6.212, 1.793, 0.294], [-1.553, 4.483, 0.294], [-3.106, 1.793, 0.294], [0.0, 1.793, 2.193], [-10.871, -0.897, 2.193], [-12.424, 1.793, 2.193], [-7.765, -0.897, 2.193], [-9.318, 1.793, 2.193], [-4.659, 4.483, 2.193], [-6.212, 1.793, 2.193], [-1.553, 4.483, 2.193], [-3.106, 1.793, 2.193], [-12.424, 0.0, 2.781], [-9.318, 0.0, 2.781], [-10.871, 2.69, 2.781], [-6.212, 0.0, 2.781], [-7.765, 2.69, 2.781], [-3.106, 0.0, 2.781], [-4.659, 2.69, 2.781], [0.0, 0.0, 2.781], [-1.553, 2.69, 2.781], [-12.424, 0.0, 4.683], [-9.318, 0.001, 4.684], [-10.869, 2.69, 4.682], [-6.212, 0.0, 4.687], [-7.765, 2.69, 4.681], [-3.106, 0.001, 4.684], [-4.659, 2.69, 4.681], [-0.0, -0.0, 4.684], [-1.555, 2.69, 4.681], [-0.002, 1.795, 5.266], [-10.87, -0.897, 5.27], [-12.422, 1.795, 5.267], [-7.767, -0.898, 5.271], [-9.317, 1.794, 5.271], [-4.658, 4.481, 5.271], [-6.212, 1.797, 5.268], [-1.554, 4.482, 5.27], [-3.107, 1.795, 5.271], [-0.003, 1.798, 7.17], [-6.211, 1.801, 7.172], [-12.42, 1.796, 7.171], [-1.552, 4.482, 7.177], [-7.768, -0.898, 7.178], [-4.656, 4.481, 7.178], [-10.871, -0.898, 7.177], [-9.315, 1.796, 7.178], [-3.107, 1.796, 7.178], [-6.212, 0.007, 7.738], [-13.974, -2.685, 7.745], [-12.426, 0.003, 7.748], [-3.103, 0.005, 7.757], [-9.32, 0.004, 7.758], [-10.868, 2.69, 7.765], [-1.555, 2.689, 7.766], [-7.763, 2.688, 7.769], [-4.659, 2.688, 7.77], [-6.212, 0.006, 9.641], [-0.001, 0.003, 9.657], [-12.424, 0.0, 9.662], [-3.106, -0.0, 9.672], [-9.318, -0.001, 9.673], [-10.875, 2.682, 9.689], [-1.549, 2.681, 9.691], [-7.761, 2.681, 9.699], [-4.663, 2.68, 9.701], [-4.669, -0.875, 10.261], [-7.756, -0.875, 10.262], [-1.545, 4.499, 10.288], [-10.879, -0.884, 10.298], [-12.433, 1.796, 10.294], [-13.971, -0.898, 10.307], [-9.316, 1.786, 10.361], [-6.212, 1.77, 10.357], [-3.109, 1.783, 10.369], [-4.767, 0.647, 12.511], [-7.57, 0.642, 12.514], [-1.957, 0.636, 12.536], [-13.139, -2.096, 12.529], [-13.164, 0.593, 12.532], [-10.374, 0.63, 12.546], [-10.328, 3.314, 12.552], [-1.998, 3.319, 12.553], [-7.561, 3.316, 12.55], [-4.763, 3.321, 12.554], [-6.169, -0.758, 14.581], [-3.356, 4.624, 14.527], [-0.553, 4.612, 14.59], [-8.975, -0.76, 14.534], [-11.777, -0.768, 14.593], [-8.948, 1.933, 14.614], [-3.378, 1.936, 14.613], [-11.73, 1.919, 14.558], [-0.593, 1.919, 14.56], [-6.162, 1.924, 14.571], [-10.359, 3.264, 16.635], [-7.563, 0.572, 16.627], [-1.965, 0.572, 16.627], [-13.149, 0.571, 16.633], [-4.767, 3.267, 16.629], [-13.15, -2.12, 16.633], [-10.359, 0.572, 16.632], [-4.767, 0.572, 16.623], [-1.964, 3.266, 16.633], [-7.564, 3.266, 16.635], [-11.753, 1.916, 18.676], [-8.961, -0.774, 18.672], [-3.358, 4.606, 18.666], [-0.568, 1.916, 18.666], [-6.17, 1.917, 18.659], [-11.754, -0.772, 18.679], [-8.964, 1.917, 18.68], [-3.361, 1.917, 18.663], [-0.566, 4.607, 18.682], [-6.169, -0.77, 18.666], [-10.356, 3.261, 20.728], [-7.575, 0.572, 20.72], [-1.956, 0.572, 20.719], [-13.151, 0.573, 20.729], [-4.765, 3.26, 20.68], [-13.151, -2.119, 20.729], [-10.354, 0.573, 20.728], [-4.764, 0.571, 20.68], [-1.954, 3.261, 20.721], [-7.573, 3.261, 20.72], [-11.754, 1.917, 22.764], [-8.98, -0.773, 22.786], [-3.374, 4.603, 22.727], [-0.544, 1.917, 22.786], [-6.155, 1.912, 22.728], [-11.752, -0.77, 22.756], [-8.955, 1.917, 22.807], [-3.347, 1.914, 22.712], [-0.577, 4.607, 22.808], [-6.18, -0.775, 22.711]]}, "structure_relaxed_in_r2scan": {"lattice_angstrom": [[0.0, 5.38, 0.0], [-13.977, -2.69, 0.0], [-5.542, -0.887, 39.103]], "species": ["Pt", "Pt", "Pt", "Pt", "Pt", "Pt", "Pt", "Pt", "Pt", "Pt", "Sc", "Sc", "Pt", "Pt", "Pt", "Sc", "Sc", "Sc", "N", "N", "N", "N", "N", "N", "N", "N", "N", "Al", "Al", "Al", "Al", "Al", "Al", "Al", "Al", "Al", "N", "N", "N", "N", "N", "N", "N", "N", "N", "Al", "Al", "Al", "Al", "Al", "Al", "Al", "Al", "Al", "N", "N", "N", "N", "N", "N", "N", "N", "N", "Al", "Al", "Al", "Al", "Al", "Al", "Al", "Al", "Al", "N", "N", "N", "N", "N", "N", "N", "N", "N", "Al", "Al", "Al", "Al", "Al", "Al", "Al", "Al", "Al", "N", "N", "N", "N", "N", "N", "N", "N", "N", "Al", "Al", "Al", "Al", "Al", "Al", "Al", "Al", "Al", "N", "N", "N", "N", "N", "N", "N", "N", "N", "Al", "Al", "Al", "Al", "Al", "Al", "Al", "Al", "Al", "N", "N", "N", "N", "N", "N", "N", "N", "N", "Al", "Al", "Al", "Al", "Al", "Al", "Al", "Al", "Al", "N", "N", "N", "N", "N", "N", "N", "N", "N", "Al", "Al", "Al", "Al", "Al", "Al", "Al", "Al", "Al", "N", "N", "N", "N", "N", "N", "N", "N", "N", "Al", "Al", "Al", "Al", "Al", "Al", "Al", "Al", "Al", "Pt", "Pt", "Pt", "Pt", "Pt", "Pt", "Pt", "Pt", "Pt", "Pt", "Pt", "Sc", "Pt", "Sc", "Pt", "Pt", "Pt", "Sc", "Sc", "Sc", "Pt", "Pt", "Pt", "Pt", "Pt", "Pt", "Pt", "Pt", "Pt", "Pt", "Sc", "Sc", "Sc", "Sc", "Sc", "Pt", "Pt", "Pt", "Pt", "Pt", "Pt", "Pt", "Pt", "Pt", "Pt", "Pt", "Pt", "Pt", "Pt", "Pt", "Sc", "Sc", "Sc", "Sc", "Sc", "Pt", "Pt", "Pt", "Pt", "Pt"], "cartesian_positions_angstrom": [[-13.202, -1.258, -14.402], [-13.197, 1.432, -14.404], [-7.604, -1.266, -14.267], [-4.819, 4.112, -14.268], [-7.6, 1.452, -14.254], [-4.82, 1.451, -14.251], [-2.033, 4.124, -14.288], [-10.389, -1.258, -14.291], [-2.033, 1.428, -14.278], [-10.388, 1.426, -14.272], [-3.391, 0.068, -12.341], [-9.031, 0.066, -12.341], [-6.211, 0.101, -12.235], [-0.43, 0.083, -12.273], [-11.994, 0.08, -12.273], [-11.592, 2.782, -12.291], [-0.832, 2.783, -12.291], [-6.212, 2.82, -12.033], [-7.68, 2.684, -10.289], [-4.744, 2.683, -10.29], [-10.878, 2.693, -10.288], [-1.547, 2.696, -10.288], [-9.279, 0.004, -10.253], [-3.146, 0.004, -10.253], [-13.977, -2.686, -10.194], [-12.425, 0.003, -10.194], [-6.212, -0.005, -10.128], [-3.148, 1.824, -9.728], [-9.276, 1.824, -9.728], [-10.843, -0.889, -9.697], [-1.582, 4.492, -9.694], [-4.667, 4.451, -9.652], [-7.757, -0.929, -9.651], [-12.416, 1.79, -9.634], [-0.01, 1.791, -9.633], [-6.213, 1.761, -9.542], [-3.113, 1.804, -7.793], [-9.311, 1.803, -7.793], [-10.866, -0.892, -7.776], [-1.558, 4.488, -7.775], [-4.659, 4.474, -7.743], [-7.765, -0.906, -7.742], [-12.424, 1.798, -7.746], [-13.977, -0.891, -7.746], [-6.212, 1.784, -7.68], [-3.108, 0.01, -7.192], [-9.316, 0.01, -7.192], [-10.86, 2.697, -7.187], [-1.564, 2.697, -7.187], [-12.416, -0.001, -7.172], [-0.008, -0.001, -7.171], [-4.648, 2.689, -7.154], [-7.776, 2.689, -7.154], [-6.212, -0.021, -7.147], [-12.422, 0.0, -5.27], [-9.319, 0.005, -5.279], [-10.868, 2.692, -5.278], [-6.212, -0.007, -5.252], [-7.772, 2.688, -5.257], [-3.105, 0.005, -5.279], [-4.652, 2.689, -5.257], [-0.002, 0.0, -5.27], [-1.555, 2.692, -5.278], [-0.002, 1.795, -4.687], [-10.868, -0.895, -4.686], [-12.422, 1.795, -4.687], [-7.77, -0.896, -4.681], [-9.322, 1.792, -4.68], [-4.654, 4.483, -4.681], [-6.212, 1.792, -4.683], [-1.556, 4.484, -4.686], [-3.102, 1.792, -4.68], [0.0, 1.793, -2.781], [-10.871, -0.897, -2.781], [-12.424, 1.793, -2.781], [-7.765, -0.897, -2.781], [-9.318, 1.793, -2.781], [-4.659, 4.483, -2.781], [-6.212, 1.793, -2.781], [-1.553, 4.483, -2.781], [-3.106, 1.793, -2.781], [-12.424, 0.0, -2.193], [-9.318, 0.0, -2.193], [-10.871, 2.69, -2.193], [-6.212, 0.0, -2.193], [-7.765, 2.69, -2.193], [-3.106, 0.0, -2.193], [-4.659, 2.69, -2.193], [0.0, 0.0, -2.193], [-1.553, 2.69, -2.193], [-12.424, 0.0, -0.294], [-9.318, 0.0, -0.294], [-10.871, 2.69, -0.294], [-6.212, 0.0, -0.294], [-7.765, 2.69, -0.294], [-3.106, 0.0, -0.294], [-4.659, 2.69, -0.294], [0.0, 0.0, -0.294], [-1.553, 2.69, -0.294], [0.0, 1.793, 0.294], [-10.871, -0.897, 0.294], [-12.424, 1.793, 0.294], [-7.765, -0.897, 0.294], [-9.318, 1.793, 0.294], [-4.659, 4.483, 0.294], [-6.212, 1.793, 0.294], [-1.553, 4.483, 0.294], [-3.106, 1.793, 0.294], [0.0, 1.793, 2.193], [-10.871, -0.897, 2.193], [-12.424, 1.793, 2.193], [-7.765, -0.897, 2.193], [-9.318, 1.793, 2.193], [-4.659, 4.483, 2.193], [-6.212, 1.793, 2.193], [-1.553, 4.483, 2.193], [-3.106, 1.793, 2.193], [-12.424, 0.0, 2.781], [-9.318, 0.0, 2.781], [-10.871, 2.69, 2.781], [-6.212, 0.0, 2.781], [-7.765, 2.69, 2.781], [-3.106, 0.0, 2.781], [-4.659, 2.69, 2.781], [0.0, 0.0, 2.781], [-1.553, 2.69, 2.781], [-12.424, 0.008, 4.683], [-9.319, 0.008, 4.683], [-10.869, 2.697, 4.681], [-6.212, 0.007, 4.685], [-7.766, 2.697, 4.679], [-3.105, 0.008, 4.684], [-4.658, 2.697, 4.679], [0.0, 0.007, 4.683], [-1.554, 2.697, 4.68], [-0.002, 1.803, 5.271], [-10.871, -0.89, 5.273], [-12.421, 1.803, 5.271], [-7.767, -0.891, 5.272], [-9.317, 1.803, 5.274], [-4.657, 4.488, 5.272], [-6.212, 1.805, 5.269], [-1.553, 4.489, 5.273], [-3.107, 1.803, 5.274], [-0.006, 1.812, 7.171], [-6.211, 1.816, 7.167], [-12.418, 1.811, 7.172], [-1.552, 4.494, 7.175], [-7.769, -0.887, 7.173], [-4.656, 4.492, 7.172], [-10.873, -0.885, 7.175], [-9.314, 1.81, 7.177], [-3.109, 1.811, 7.176], [-6.212, 0.022, 7.739], [-13.974, -2.671, 7.753], [-12.428, 0.017, 7.757], [-3.104, 0.018, 7.759], [-9.321, 0.017, 7.761], [-10.865, 2.704, 7.776], [-1.558, 2.703, 7.777], [-7.761, 2.701, 7.777], [-4.662, 2.701, 7.779], [-6.211, 0.023, 9.619], [-0.002, 0.019, 9.649], [-12.423, 0.016, 9.657], [-3.108, 0.012, 9.653], [-9.316, 0.011, 9.658], [-10.872, 2.698, 9.687], [-1.552, 2.698, 9.691], [-7.76, 2.697, 9.694], [-4.664, 2.696, 9.696], [-4.672, -0.854, 10.254], [-7.75, -0.854, 10.257], [-1.548, 4.519, 10.292], [-10.876, -0.866, 10.304], [-12.432, 1.813, 10.301], [-13.972, -0.882, 10.316], [-9.31, 1.793, 10.364], [-6.211, 1.779, 10.373], [-3.113, 1.79, 10.371], [-4.753, 0.582, 12.471], [-7.575, 0.576, 12.474], [-1.963, 0.576, 12.505], [-13.143, -2.148, 12.49], [-13.152, 0.54, 12.491], [-10.363, 0.574, 12.511], [-10.342, 3.252, 12.523], [-1.984, 3.251, 12.516], [-7.577, 3.242, 12.492], [-4.748, 3.246, 12.494], [-6.165, -0.803, 14.482], [-3.36, 4.572, 14.537], [-0.555, 4.572, 14.518], [-8.968, -0.809, 14.544], [-11.768, -0.805, 14.527], [-8.949, 1.884, 14.548], [-3.373, 1.884, 14.545], [-11.739, 1.884, 14.575], [-0.583, 1.882, 14.574], [-6.161, 1.89, 14.568], [-10.358, 3.232, 16.61], [-7.556, 0.545, 16.592], [-1.964, 0.54, 16.597], [-13.147, 0.546, 16.61], [-4.768, 3.237, 16.598], [-13.152, -2.144, 16.608], [-10.358, 0.54, 16.607], [-4.772, 0.543, 16.589], [-1.964, 3.232, 16.604], [-7.559, 3.239, 16.601], [-11.754, 1.886, 18.666], [-8.96, -0.802, 18.658], [-3.363, 4.576, 18.647], [-0.567, 1.888, 18.659], [-6.168, 1.888, 18.646], [-11.752, -0.804, 18.653], [-8.958, 1.885, 18.643], [-3.36, 1.882, 18.63], [-0.573, 4.577, 18.649], [-6.17, -0.801, 18.636], [-10.353, 3.232, 20.703], [-7.571, 0.545, 20.697], [-1.959, 0.545, 20.697], [-13.15, 0.546, 20.705], [-4.763, 3.233, 20.66], [-13.15, -2.148, 20.703], [-10.355, 0.547, 20.702], [-4.765, 0.544, 20.658], [-1.96, 3.234, 20.695], [-7.57, 3.234, 20.695], [-11.752, 1.888, 22.744], [-8.98, -0.797, 22.751], [-3.364, 4.579, 22.702], [-0.55, 1.89, 22.752], [-6.165, 1.888, 22.702], [-11.753, -0.8, 22.733], [-8.956, 1.89, 22.785], [-3.358, 1.89, 22.701], [-0.573, 4.576, 22.784], [-6.171, -0.802, 22.7]]}}, {"contact_face": "(110)", "contact_strains_percent": [4.1, -4.4], "area_angstrom2": 66.8, "formula": "Al72N72Pt44Sc17", "electron_barrier_eV": 3.04, "hole_barrier_eV": 2.56, "interface_energy_J_per_m2": 2.04, "rough_electron_barrier_at_the_opposite_face_eV": 2.93, "k_mesh": [6, 2, 1], "largest_force_eV_per_angstrom": 0.208, "relaxation_settled": true, "thickest_mixed_layer_angstrom": 0.0, "contact_atoms": 61, "contact_atoms_over_3.6_angstrom_from_the_semiconductors": 43, "structure_from_the_learned_potential": {"lattice_angstrom": [[0.0, 5.38, 0.0], [-12.424, 0.0, 0.0], [0.448, -1.364, 37.653]], "species": ["Sc", "Sc", "Pt", "Pt", "Pt", "Sc", "Pt", "Pt", "Pt", "Pt", "Pt", "Pt", "Pt", "Sc", "Sc", "Pt", "Sc", "Sc", "Sc", "N", "N", "N", "N", "N", "N", "N", "N", "Al", "Al", "Al", "Al", "Al", "Al", "Al", "Al", "N", "N", "N", "N", "N", "N", "N", "N", "Al", "Al", "Al", "Al", "Al", "Al", "Al", "Al", "N", "N", "N", "N", "N", "N", "N", "N", "Al", "Al", "Al", "Al", "Al", "Al", "Al", "Al", "N", "N", "N", "N", "N", "N", "N", "N", "Al", "Al", "Al", "Al", "Al", "Al", "Al", "Al", "N", "N", "N", "N", "N", "N", "N", "N", "Al", "Al", "Al", "Al", "Al", "Al", "Al", "Al", "N", "N", "N", "N", "N", "N", "N", "N", "Al", "Al", "Al", "Al", "Al", "Al", "Al", "Al", "N", "N", "N", "N", "N", "N", "N", "N", "Al", "Al", "Al", "Al", "Al", "Al", "Al", "Al", "N", "N", "N", "N", "N", "N", "N", "N", "Al", "Al", "Al", "Al", "Al", "Al", "Al", "Al", "N", "N", "N", "N", "N", "N", "N", "N", "Al", "Al", "Al", "Al", "Al", "Al", "Al", "Al", "Pt", "Pt", "Pt", "Pt", "Pt", "Pt", "Sc", "Sc", "Pt", "Pt", "Sc", "Pt", "Pt", "Pt", "Pt", "Pt", "Pt", "Pt", "Pt", "Pt", "Pt", "Sc", "Sc", "Sc", "Pt", "Pt", "Pt", "Pt", "Pt", "Pt", "Pt", "Pt", "Pt", "Sc", "Sc", "Sc", "Pt", "Pt", "Pt", "Pt", "Pt", "Pt"], "cartesian_positions_angstrom": [[-1.563, 0.516, -15.586], [-5.597, 0.478, -15.476], [-1.545, 3.224, -15.446], [-9.78, 3.169, -15.385], [-5.625, 3.154, -15.413], [-9.731, 0.489, -15.246], [-7.582, 4.502, -14.113], [-11.891, 1.881, -14.058], [-7.574, 1.834, -13.976], [-3.624, 1.878, -14.034], [-11.818, 4.484, -13.978], [-3.818, 4.481, -13.842], [-1.573, 0.404, -13.032], [-9.7, 3.176, -12.57], [-1.555, 3.074, -12.49], [-8.758, 0.334, -12.158], [-6.298, 3.463, -11.991], [-11.315, 0.65, -11.844], [-4.409, 0.72, -11.812], [-6.123, 5.261, -10.422], [-10.856, 2.652, -10.402], [-4.723, 2.587, -10.402], [-7.703, 2.71, -10.373], [-1.566, 2.771, -10.314], [-3.174, 0.044, -10.229], [-9.387, 5.371, -10.163], [-12.397, 0.051, -10.161], [-9.287, 1.82, -9.703], [-7.772, 4.482, -9.7], [-1.569, 4.562, -9.694], [-6.247, 1.689, -9.676], [-3.074, 1.843, -9.648], [-0.035, 1.872, -9.626], [-4.63, 4.366, -9.624], [-10.906, 4.399, -9.6], [-7.751, 4.479, -7.805], [-9.31, 1.807, -7.797], [-6.215, 1.753, -7.799], [-1.564, 4.502, -7.78], [-3.108, 1.813, -7.77], [-4.665, 4.444, -7.762], [-0.003, 1.831, -7.752], [-10.868, 4.464, -7.74], [-9.309, 0.004, -7.187], [-7.762, 2.685, -7.182], [-0.007, 0.013, -7.181], [-3.109, 0.003, -7.177], [-6.214, 5.353, -7.159], [-1.558, 2.722, -7.153], [-4.669, 2.662, -7.149], [-10.859, 2.684, -7.139], [-9.311, 0.001, -5.29], [-10.865, 2.686, -5.263], [-6.212, 5.373, -5.279], [-7.76, 2.687, -5.291], [-3.112, 5.381, -5.284], [-4.666, 2.681, -5.273], [-0.001, 0.004, -5.284], [-1.557, 2.695, -5.27], [-10.87, 4.487, -4.679], [-0.001, 1.794, -4.672], [-7.767, 4.479, -4.675], [-9.313, 1.79, -4.672], [-4.658, 4.479, -4.673], [-6.216, 1.787, -4.669], [-1.553, 4.489, -4.675], [-3.106, 1.792, -4.671], [-10.871, 4.483, -2.781], [0.0, 1.793, -2.781], [-7.765, 4.483, -2.781], [-9.318, 1.793, -2.781], [-4.659, 4.483, -2.781], [-6.212, 1.793, -2.781], [-1.553, 4.483, -2.781], [-3.106, 1.793, -2.781], [-9.318, 0.0, -2.193], [-10.871, 2.69, -2.193], [-6.212, 5.38, -2.193], [-7.765, 2.69, -2.193], [-3.106, 5.38, -2.193], [-4.659, 2.69, -2.193], [0.0, 0.0, -2.193], [-1.553, 2.69, -2.193], [-9.318, 0.0, -0.294], [-10.871, 2.69, -0.294], [-6.212, 5.38, -0.294], [-7.765, 2.69, -0.294], [-3.106, 5.38, -0.294], [-4.659, 2.69, -0.294], [0.0, 0.0, -0.294], [-1.553, 2.69, -0.294], [-10.871, 4.483, 0.294], [0.0, 1.793, 0.294], [-7.765, 4.483, 0.294], [-9.318, 1.793, 0.294], [-4.659, 4.483, 0.294], [-6.212, 1.793, 0.294], [-1.553, 4.483, 0.294], [-3.106, 1.793, 0.294], [-10.871, 4.483, 2.193], [0.0, 1.793, 2.193], [-7.765, 4.483, 2.193], [-9.318, 1.793, 2.193], [-4.659, 4.483, 2.193], [-6.212, 1.793, 2.193], [-1.553, 4.483, 2.193], [-3.106, 1.793, 2.193], [-9.318, 0.0, 2.781], [-10.871, 2.69, 2.781], [-6.212, 5.38, 2.781], [-7.765, 2.69, 2.781], [-3.106, 5.38, 2.781], [-4.659, 2.69, 2.781], [0.0, 0.0, 2.781], [-1.553, 2.69, 2.781], [-9.318, -0.002, 4.683], [-10.873, 2.692, 4.684], [-6.21, 5.38, 4.684], [-7.763, 2.692, 4.684], [-3.106, 5.383, 4.688], [-4.657, 2.69, 4.686], [-0.002, 0.0, 4.684], [-1.554, 2.69, 4.686], [-10.874, 4.486, 5.269], [-0.002, 1.793, 5.268], [-7.763, 4.486, 5.268], [-9.318, 1.793, 5.256], [-4.658, 4.482, 5.267], [-6.211, 1.793, 5.266], [-1.554, 4.482, 5.267], [-3.106, 1.797, 5.276], [-9.318, 1.79, 7.154], [-1.557, 4.48, 7.176], [-4.654, 4.48, 7.176], [-6.214, 1.792, 7.174], [-12.421, 1.792, 7.176], [-7.758, 4.492, 7.18], [-10.877, 4.491, 7.182], [-3.106, 1.802, 7.195], [-7.774, 2.69, 7.734], [-10.86, 2.69, 7.736], [-3.106, 0.002, 7.746], [-9.318, 0.007, 7.747], [-6.195, 0.003, 7.758], [-0.016, 0.002, 7.76], [-4.673, 2.692, 7.766], [-1.54, 2.692, 7.767], [-7.808, 2.686, 9.641], [-10.827, 2.685, 9.645], [-3.106, -0.0, 9.669], [-9.319, 5.371, 9.675], [-4.708, 2.679, 9.693], [-6.152, 5.367, 9.687], [-1.508, 2.68, 9.695], [-0.061, 5.368, 9.69], [-7.742, 4.496, 10.235], [-10.895, 4.495, 10.237], [-3.109, 1.83, 10.262], [-12.358, 1.79, 10.317], [-6.282, 1.788, 10.32], [-4.622, 4.454, 10.336], [-1.593, 4.454, 10.341], [-9.314, 1.756, 10.357], [-7.361, 0.52, 12.396], [-11.307, 0.514, 12.396], [-3.128, 3.196, 12.406], [-3.124, 0.445, 12.374], [-7.306, 3.184, 12.405], [-11.354, 3.18, 12.408], [-1.032, 1.815, 13.664], [-5.214, 1.816, 13.668], [-1.001, 4.508, 13.667], [-5.243, 4.512, 13.679], [-9.331, 1.815, 13.753], [-9.33, 4.508, 13.805], [-3.121, 0.472, 15.13], [-3.122, 3.159, 15.18], [-7.258, 3.159, 15.203], [-11.408, 3.16, 15.198], [-7.254, 0.463, 15.223], [-11.41, 0.465, 15.215], [-9.331, 1.813, 16.592], [-1.05, 1.815, 16.551], [-5.19, 1.814, 16.554], [-9.333, 4.501, 16.593], [-1.058, 4.504, 16.511], [-5.182, 4.503, 16.528], [-7.261, 0.466, 18.002], [-11.402, 0.469, 17.99], [-3.119, 0.463, 17.929], [-7.261, 3.158, 17.987], [-11.401, 3.16, 17.984], [-3.118, 3.154, 17.961], [-9.332, 4.501, 19.444], [-1.046, 4.508, 19.337], [-5.189, 4.502, 19.369], [-9.327, 1.812, 19.388], [-1.037, 1.815, 19.394], [-5.206, 1.81, 19.388], [-7.266, 3.15, 20.773], [-11.39, 3.162, 20.8], [-3.142, 3.157, 20.763], [-7.266, 0.46, 20.808], [-11.382, 0.468, 20.784], [-3.142, 0.478, 20.735]]}, "structure_relaxed_in_r2scan": {"lattice_angstrom": [[0.0, 5.38, 0.0], [-12.424, 0.0, 0.0], [0.924, -1.383, 37.609]], "species": ["Sc", "Sc", "Pt", "Pt", "Pt", "Sc", "Pt", "Pt", "Pt", "Pt", "Pt", "Pt", "Pt", "Sc", "Sc", "Pt", "Sc", "Sc", "Sc", "N", "N", "N", "N", "N", "N", "N", "N", "Al", "Al", "Al", "Al", "Al", "Al", "Al", "Al", "N", "N", "N", "N", "N", "N", "N", "N", "Al", "Al", "Al", "Al", "Al", "Al", "Al", "Al", "N", "N", "N", "N", "N", "N", "N", "N", "Al", "Al", "Al", "Al", "Al", "Al", "Al", "Al", "N", "N", "N", "N", "N", "N", "N", "N", "Al", "Al", "Al", "Al", "Al", "Al", "Al", "Al", "N", "N", "N", "N", "N", "N", "N", "N", "Al", "Al", "Al", "Al", "Al", "Al", "Al", "Al", "N", "N", "N", "N", "N", "N", "N", "N", "Al", "Al", "Al", "Al", "Al", "Al", "Al", "Al", "N", "N", "N", "N", "N", "N", "N", "N", "Al", "Al", "Al", "Al", "Al", "Al", "Al", "Al", "N", "N", "N", "N", "N", "N", "N", "N", "Al", "Al", "Al", "Al", "Al", "Al", "Al", "Al", "N", "N", "N", "N", "N", "N", "N", "N", "Al", "Al", "Al", "Al", "Al", "Al", "Al", "Al", "Pt", "Pt", "Pt", "Pt", "Pt", "Pt", "Sc", "Sc", "Pt", "Pt", "Sc", "Pt", "Pt", "Pt", "Pt", "Pt", "Pt", "Pt", "Pt", "Pt", "Pt", "Sc", "Sc", "Sc", "Pt", "Pt", "Pt", "Pt", "Pt", "Pt", "Pt", "Pt", "Pt", "Sc", "Sc", "Sc", "Pt", "Pt", "Pt", "Pt", "Pt", "Pt"], "cartesian_positions_angstrom": [[-2.015, 0.474, -15.593], [-6.08, 0.454, -15.421], [-2.037, 3.174, -15.491], [-10.233, 3.138, -15.413], [-6.107, 3.134, -15.383], [-10.226, 0.451, -15.329], [-8.085, 4.452, -14.099], [-12.348, 1.872, -14.099], [-8.097, 1.786, -14.015], [-4.112, 1.884, -13.994], [-12.309, 4.437, -14.072], [-4.22, 4.48, -13.859], [-2.006, 0.415, -13.037], [-10.076, 3.087, -12.542], [-1.949, 3.082, -12.465], [-9.187, 0.321, -12.118], [-6.344, 3.364, -12.295], [-11.743, 0.514, -12.024], [-4.549, 0.682, -11.714], [-6.127, 5.281, -10.362], [-10.859, 2.716, -10.373], [-4.712, 2.562, -10.346], [-7.703, 2.709, -10.321], [-1.584, 2.758, -10.314], [-3.179, 0.008, -10.205], [-9.31, 5.388, -10.076], [-12.406, 0.07, -10.121], [-9.287, 1.849, -9.71], [-7.726, 4.465, -9.694], [-1.568, 4.547, -9.692], [-6.264, 1.717, -9.658], [-3.076, 1.812, -9.641], [-0.017, 1.901, -9.646], [-4.651, 4.33, -9.616], [-10.872, 4.47, -9.61], [-7.745, 4.481, -7.774], [-9.316, 1.823, -7.779], [-6.219, 1.756, -7.764], [-1.562, 4.496, -7.769], [-3.103, 1.803, -7.75], [-4.664, 4.437, -7.741], [-0.001, 1.841, -7.751], [-10.871, 4.48, -7.725], [-9.306, 0.015, -7.204], [-7.765, 2.692, -7.178], [-0.007, 0.022, -7.196], [-3.108, -0.006, -7.183], [-6.211, 5.354, -7.157], [-1.554, 2.718, -7.156], [-4.669, 2.655, -7.15], [-10.861, 2.698, -7.148], [-9.312, 0.005, -5.286], [-10.868, 2.69, -5.256], [-6.209, 5.373, -5.265], [-7.76, 2.688, -5.274], [-3.113, 5.38, -5.277], [-4.662, 2.68, -5.263], [-0.002, 0.009, -5.28], [-1.558, 2.697, -5.262], [-10.869, 4.492, -4.69], [-0.001, 1.796, -4.68], [-7.769, 4.482, -4.683], [-9.315, 1.792, -4.681], [-4.658, 4.477, -4.678], [-6.215, 1.787, -4.676], [-1.552, 4.492, -4.683], [-3.105, 1.789, -4.677], [-10.871, 4.483, -2.781], [0.0, 1.793, -2.781], [-7.765, 4.483, -2.781], [-9.318, 1.793, -2.781], [-4.659, 4.483, -2.781], [-6.212, 1.793, -2.781], [-1.553, 4.483, -2.781], [-3.106, 1.793, -2.781], [-9.318, 0.0, -2.193], [-10.871, 2.69, -2.193], [-6.212, 5.38, -2.193], [-7.765, 2.69, -2.193], [-3.106, 5.38, -2.193], [-4.659, 2.69, -2.193], [0.0, 0.0, -2.193], [-1.553, 2.69, -2.193], [-9.318, 0.0, -0.294], [-10.871, 2.69, -0.294], [-6.212, 5.38, -0.294], [-7.765, 2.69, -0.294], [-3.106, 5.38, -0.294], [-4.659, 2.69, -0.294], [0.0, 0.0, -0.294], [-1.553, 2.69, -0.294], [-10.871, 4.483, 0.294], [0.0, 1.793, 0.294], [-7.765, 4.483, 0.294], [-9.318, 1.793, 0.294], [-4.659, 4.483, 0.294], [-6.212, 1.793, 0.294], [-1.553, 4.483, 0.294], [-3.106, 1.793, 0.294], [-10.871, 4.483, 2.193], [0.0, 1.793, 2.193], [-7.765, 4.483, 2.193], [-9.318, 1.793, 2.193], [-4.659, 4.483, 2.193], [-6.212, 1.793, 2.193], [-1.553, 4.483, 2.193], [-3.106, 1.793, 2.193], [-9.318, 0.0, 2.781], [-10.871, 2.69, 2.781], [-6.212, 5.38, 2.781], [-7.765, 2.69, 2.781], [-3.106, 5.38, 2.781], [-4.659, 2.69, 2.781], [0.0, 0.0, 2.781], [-1.553, 2.69, 2.781], [-9.318, -0.004, 4.678], [-10.873, 2.691, 4.679], [-6.209, 5.379, 4.68], [-7.763, 2.691, 4.679], [-3.106, 5.382, 4.683], [-4.657, 2.688, 4.683], [-0.003, -0.001, 4.68], [-1.555, 2.688, 4.683], [-10.874, 4.485, 5.27], [-0.001, 1.792, 5.27], [-7.762, 4.485, 5.27], [-9.318, 1.792, 5.256], [-4.656, 4.481, 5.27], [-6.211, 1.792, 5.269], [-1.556, 4.481, 5.27], [-3.106, 1.794, 5.282], [-9.318, 1.788, 7.145], [-1.561, 4.477, 7.169], [-4.65, 4.477, 7.168], [-6.217, 1.789, 7.168], [-12.42, 1.79, 7.17], [-7.757, 4.489, 7.173], [-10.879, 4.489, 7.174], [-3.106, 1.796, 7.193], [-7.776, 2.687, 7.743], [-10.858, 2.688, 7.743], [-3.105, -0.003, 7.765], [-9.318, 0.006, 7.755], [-6.192, -0.002, 7.766], [-0.02, -0.001, 7.767], [-4.675, 2.689, 7.777], [-1.539, 2.689, 7.779], [-7.814, 2.681, 9.632], [-10.821, 2.681, 9.633], [-3.103, -0.008, 9.679], [-9.318, 5.366, 9.657], [-4.712, 2.672, 9.678], [-6.151, 5.361, 9.671], [-1.504, 2.673, 9.681], [-0.061, 5.361, 9.672], [-7.743, 4.494, 10.236], [-10.891, 4.494, 10.235], [-3.108, 1.834, 10.265], [-12.358, 1.78, 10.311], [-6.279, 1.778, 10.315], [-4.626, 4.443, 10.348], [-1.584, 4.443, 10.358], [-9.317, 1.748, 10.365], [-7.365, 0.444, 12.4], [-11.29, 0.449, 12.393], [-3.127, 3.116, 12.418], [-3.129, 0.394, 12.339], [-7.31, 3.089, 12.379], [-11.35, 3.094, 12.378], [-1.044, 1.762, 13.698], [-5.2, 1.756, 13.698], [-0.99, 4.455, 13.6], [-5.252, 4.45, 13.624], [-9.331, 1.737, 13.76], [-9.331, 4.427, 13.773], [-3.123, 0.406, 15.076], [-3.124, 3.106, 15.175], [-7.255, 3.098, 15.163], [-11.412, 3.099, 15.162], [-7.245, 0.394, 15.21], [-11.422, 0.396, 15.195], [-9.332, 1.748, 16.561], [-1.059, 1.758, 16.536], [-5.188, 1.755, 16.54], [-9.336, 4.444, 16.558], [-1.061, 4.444, 16.493], [-5.183, 4.443, 16.515], [-7.259, 0.416, 17.97], [-11.406, 0.419, 17.951], [-3.125, 0.403, 17.885], [-7.26, 3.108, 17.934], [-11.404, 3.107, 17.931], [-3.13, 3.095, 17.943], [-9.328, 4.449, 19.381], [-1.057, 4.451, 19.288], [-5.194, 4.443, 19.337], [-9.323, 1.759, 19.349], [-1.059, 1.761, 19.353], [-5.204, 1.757, 19.362], [-7.26, 3.1, 20.73], [-11.386, 3.097, 20.726], [-3.16, 3.108, 20.749], [-7.253, 0.414, 20.756], [-11.386, 0.412, 20.73], [-3.162, 0.429, 20.699]]}}], "notes_on_the_results": {"notes": ["the search could add or remove atoms at the chemical potentials given, as if from a reservoir, and the interface energy includes what that gained; had the two crystals been their only source, with pure elements left over, the same cells would give 2.36 J/m², or less if those elements reacted in turn"]}, "run_times": ["structure search with the learned potential PET-MAD, 3 runs (77 to 240 atoms): 452 to 1,233 s each on 16 vCPUs (AMD EPYC).", "r²SCAN relaxation in our DFT code, 2 runs (205 to 240 atoms): 758 to 886 s each on 16 vCPUs (AMD EPYC).", "r²SCAN single point in our DFT code (240 atoms): 1,868 s on 16 vCPUs (AMD EPYC).", "r²SCAN single point in our DFT code (205 atoms): 172 s on 16 vCPUs (AMD EPYC)."]}